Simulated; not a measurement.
{"formula": "KEuVO4", "space_group": "Cmcm", "property": "refractive index and optical absorption", "method": {"name": "r²SCAN by independent particles, moved to HSE06's gap, without excitons, local fields, phonons or spin–orbit coupling", "program": "dft", "known_error": "Our tests don't cover a spectrum that fails its checks."}, "notes": ["The remaining notes are on the crystal's structure and ground state.", "r²SCAN can make the volume of a compound of divalent Eu 5% too small.", "r²SCAN puts europium's filled 4f states too high, so the real gap may be much wider than r²SCAN's.", "r²SCAN can choose the wrong magnetic order, or give one to a crystal that really has none."], "caution": "Some of these results are doubtful; see the notes after them.", "structure": {"cell": {"a": 5.922, "b": 9.813, "c": 7.727}, "sites": [["K", "4c", 0, 0.3145, 0.25], ["Eu", "4a", 0, 0, 0], ["V", "4c", 0, 0.6565, 0.25], ["O", "8f", 0, 0.2389, 0.5747], ["O", "8g", 0.2417, 0.5524, 0.25]], "relaxed_in": "r²SCAN", "starting_structure": "a calculated one from the Open Quantum Materials Database"}, "values": {"refractive_index_at_589_nm": null, "onset_of_direct_absorption_at_1_per_μm_eV": null}, "ground_state": {"method": "r²SCAN", "program": "dft", "energy_above_hull_meV_per_atom": 42, "magnetic_order": "ferromagnetic"}, "notes_on_the_results": {"notes": ["The unshifted direct gap is under 0.15 eV. The dipoles grow as one over that gap, and a shift doesn't shrink them, so the absorption near the edge can be far too high. So none of the figures in these notes is given as a value.", "Optical spectrum by independent particles, in the DFT code with r²SCAN, without excitons, local fields, phonons or spin–orbit coupling. Every transition is moved up by 1.27 eV, which makes the least direct gap 1.39 eV, as in HSE06. The band gap in HSE06 is 1.34 eV, and without phonons nothing is absorbed between the two.", "The transition across r²SCAN's least direct gap, at Γ, is weak: its Kane energy 2|p|²/m is 0.05 eV, as a mean over polarisations (0.06 along a, 0.10 along b and 0.01 along c). That is summed over the 4 transitions within about 0.03 eV of the lowest. No transition at that point up to 3.0 eV higher has a mean Kane energy of 1 eV.", "Averaged over polarisations, absorption reaches 1 per μm (10⁴ cm⁻¹) at 1.42 eV, which is 0.08 eV above the band gap of 1.34 eV, and 10 per μm at 1.63 eV. At 589 nm (2.10 eV) it is 46 per μm.", "Some polarisation reaches 1 per μm at 1.40 eV, and at 1.49 eV all of them do, a spread of 0.08 eV. By axis, it is first reached at 1.40 eV along a, 1.42 eV along b and 1.49 eV along c.", "Up to 8 eV, the mean ε₂, smoothed by 0.1 eV, has peaks of 12 at 1.8 eV, 1.9 at 3.2 eV, 3.7 at 6.2 eV and 3.8 at 7.6 eV.", "With the ions held, the mean permittivity is 5.68 in the static limit, for a long-wave index of 2.38 and a birefringence of 0.270. At 589 nm the mean refractive index is 0.91 (1.13 along a, 0.79 along b and 0.87 along c), with a birefringence of 0.340. That photon's energy lies above the direct gap, so the index there is the real part of a complex one, and can change fast with the wavelength. The mean index doesn't rise from 656 nm to 486, where it is 2.61 and 1.61, so it has no Abbe number.", "Sunlight (AM1.5G) offers 34.9 mA/cm² above the band gap of 1.34 eV, of which a film 500 nm thick on a mirror, with no reflection at its front, absorbs 29.6. With only the radiative loss of a perfect absorber with that gap, the film's efficiency would be 28.4%.", "The shift exceeds the gap that it corrects, so the strength of the absorption near the edge is uncertain. In a magnet one shift for all transitions is crude, and those within an ion's own shell, which colour many such crystals, are missing. r²SCAN misplaces the f levels of Eu, so the transitions from or to them are unreliable.", "The remaining notes are on the crystal's structure and ground state.", "The crystal lies 42 meV per atom above another structure of this formula, one built by analogy with a form of KSrVO₄, in space group P2_12_12_1."]}, "run_times": {"this_property": ["HSE06 single point with band energies (14 atoms, 45 k-points, bands at 6 k-points, spin-polarised): 24 s on 16 vCPUs (AMD EPYC).", "r²SCAN single point with independent-particle optics (14 atoms, 480 k-points, 240-point k-mesh for the optics, 151 bands, k·p interpolation between the k-points, spin-polarised): 50 s on 16 vCPUs (AMD EPYC).", "r²SCAN single point with independent-particle optics (14 atoms, 480 k-points, 1 k-point for the optics, 51 empty bands, spin-polarised): 53 s on 16 vCPUs (AMD EPYC).", "Together these used 34 vCPU-minutes."]}}